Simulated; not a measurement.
{"formula": "BaSnSi3O9", "space_group": "P-6c2", "property": "electronic permittivity and Born charges", "method": {"name": "HSE06 perturbation theory, with the ions held, on the structure from r²SCAN", "program": "dft", "known_error": "In our tests of HSE06 on 19 crystals without moments, the electronic permittivity was typically 2% from the measured one, and at worst 35% too low."}, "notes": ["The indices and the reflectance, at normal incidence, hold well below the gap and above the vibrations, and the polarisability is by Clausius and Mossotti's relation. A single permittivity is a mean over directions, and the single index and the reflectance follow from the mean electronic permittivity. The principal indices are listed lowest first, and the birefringence is their spread.", "Tensors have x along a and y in the plane of a and b, and a Born tensor is that of the atom at its site's listed position, with a row for each direction of the field. An element's sites are numbered in the structure's order.", "The structure's stability wasn't tested in HSE06.", "The values leave out spin–orbit coupling.", "The remaining notes are on the crystal's structure and ground state.", "The gap in r²SCAN is typically 20 to 30% too narrow, by our tests."], "values": {"electronic_permittivity": 2.68, "refractive_index": 1.64, "principal_refractive_indices": [1.625, 1.645, 1.645], "birefringence": 0.019, "reflectance_below_the_gap": 0.059, "electronic_polarisability_Å3_per_formula_unit": 16.8, "electronic_permittivity_tensor": [[2.7, 0, 0], [0, 2.7, 0], [0, 0, 2.64]], "born_charges_e": [{"site": "Ba", "mean": 2.71, "tensor": [[2.92, 0, 0], [0, 2.92, 0], [0, 0, 2.27]]}, {"site": "Sn", "mean": 4.12, "tensor": [[3.97, 0, 0], [0, 3.97, 0], [0, 0, 4.4]]}, {"site": "Si", "mean": 3.26, "tensor": [[2.9, 0.08, 0], [0.37, 3.62, 0], [0, 0, 3.26]]}, {"site": "O1", "mean": -1.79, "tensor": [[-1.44, 0.39, 0], [0.3, -2.8, 0], [0, 0, -1.13]]}, {"site": "O2", "mean": -1.87, "tensor": [[-1.67, -0.15, 0.66], [-0.23, -1.77, 0.25], [0.63, 0.17, -2.18]]}]}, "measured": ["Measured: refractive index 1.685 (pabstite, at 589 nm, in the basal plane).", "Measured: refractive index 1.674 (pabstite, at 589 nm, along c)."], "structure": {"cell": {"a": 6.753, "c": 9.888}, "sites": [["Ba", "2a", 0, 0, 0], ["Sn", "2c", "1/3", "2/3", 0], ["Si", "6k", 0.4479, 0.0503, 0.25], ["O", "6k", 0.4174, 0.2774, 0.25], ["O", "12l", 0.0873, 0.41, 0.1144]], "relaxed_in": "r²SCAN", "starting_structure": "a measured one from the Crystallography Open Database"}, "ground_state": {"method": "r²SCAN", "program": "dft", "energy_above_hull_meV_per_atom": 0, "magnetic_order": "none"}, "run_times": {"this_property": ["HSE06 single point (28 atoms, 18 k-points): 65 s on 16 vCPUs (AMD EPYC).", "HSE06 DFPT permittivity and Born charges with their ground state (28 atoms, 18 k-points): 3.9 min on 16 vCPUs (AMD EPYC).", "Together these used 79 vCPU-minutes."]}}